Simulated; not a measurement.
{"formula": "Al2O3", "space_group": "P-31c", "property": "refractive index and optical absorption", "method": {"name": "r²SCAN by independent particles, moved to HSE06's gap, without excitons, local fields, phonons or spin–orbit coupling", "program": "dft", "known_error": "In our tests on 54 crystals with direct gaps over 1.2 eV, it missed the refractive index measured below the gap by 3% on average, while Abbe numbers were about a quarter too high, and absorption near the edge was often only half the measured."}, "notes": ["The onsets share the error of HSE06's gap. In our tests on 19 crystals other than halides to which it gave over 6 eV, HSE06 missed the measured gap, mostly an edge of absorption, by 0.65 eV on average, and was usually too narrow.", "The remaining notes are on the crystal's structure and ground state.", "The gap in r²SCAN is typically 20 to 30% too narrow, by our tests."], "values": {"refractive_index_at_long_wavelengths": 1.69, "electronic_permittivity": 2.84, "refractive_index_at_589_nm": 1.7, "refractive_index_at_589_nm_by_polarisation": {"across c": 1.7, "along c": 1.69}, "birefringence_at_long_wavelengths": 0.018, "birefringence_at_589_nm": 0.018, "abbe_number": 91, "onset_of_direct_absorption_at_1_per_μm_eV": 7.84, "onset_above_band_gap_eV": 0.1, "onset_of_direct_absorption_at_10_per_μm_eV": 8.4, "direct_absorption_at_589_nm_per_μm": 0, "efficiency_of_an_ideal_solar_cell_0.5_μm_thick_by_direct_absorption_percent": 0.0}, "measured": ["Measured on Al2O3 (phase not stated): electronic permittivity 3.1 (from n squared).", "Measured on Al2O3 (phase not stated): electronic permittivity 3.1 (square of refractive index).", "Measured on Al2O3 (corundum, R-3c): refractive index 1.765 (at 589.3 nm, average over directions).", "Measured on Al2O3 (sapphire, R-3c): refractive index 1.76 (single crystal, at 1000 nm, in the basal plane).", "Measured on Al2O3 (sapphire, R-3c): refractive index 1.76 (single crystal, along c, fast axis).", "Measured on Al2O3 (phase not stated): refractive index 1.76 (at 760 nm).", "Measured on Al2O3 (R-3c): refractive index 1.75 (in the basal plane, Mueller matrix ellipsometry).", "Measured on Al2O3 (sapphire, R-3c): refractive index 1.76 (birefringent).", "Measured on Al2O3 (phase not stated): refractive index 1.8336 (single crystal, at 265 nm, in the basal plane, 293 K).", "Measured on Al2O3 (phase not stated): refractive index 1.76 (along c, within 550-650 nm).", "Measured on Al2O3 (phase not stated): size of the birefringence 0.008.", "Measured on Al2O3 (sapphire, R-3c): size of the birefringence 0.0079 (single crystal, at 900 nm)."], "structure": {"cell": {"a": 4.798, "c": 8.977}, "sites": [["Al", "2b", 0, 0, 0], ["Al", "2c", "1/3", "2/3", 0.25], ["Al", "4f", "1/3", "2/3", 0.5372], ["O", "12i", 0.0315, 0.3551, 0.112]], "relaxed_in": "r²SCAN", "starting_structure": "a calculated one from the Alexandria database"}, "ground_state": {"method": "r²SCAN", "program": "dft", "energy_above_hull_meV_per_atom": 86, "magnetic_order": "none"}, "notes_on_the_results": {"notes": ["Every transition is moved up by 1.00 eV, which makes the least direct gap 7.74 eV, as in HSE06. That is also its band gap.", "The transition across r²SCAN's least direct gap, at Γ, is allowed: its Kane energy 2|p|²/m is 1.58 eV, as a mean over polarisations (2.4 across c and 0.00 along c). That is summed over the 2 transitions within about 0.03 eV of the lowest. Another strong transition lies only 0.12 eV higher, and isn't counted.", "Up to 15 eV, the mean ε₂, smoothed by 0.1 eV, has a peak of 4.6 at 14.6 eV.", "The remaining notes are on the crystal's structure and ground state.", "The crystal lies 86 meV per atom above another structure of this formula, a measured one (COD 2300448) in space group R-3c."]}, "run_times": {"this_property": ["HSE06 single point with band energies (20 atoms, 48 k-points, bands at 2 k-points): 9 s on 16 vCPUs (AMD EPYC).", "r²SCAN single point with independent-particle optics (20 atoms, 144 k-points, 100 bands, k·p interpolation between the k-points): 55 s on 4 vCPUs (Intel Xeon).", "r²SCAN single point with independent-particle optics (20 atoms, 144 k-points, 1 k-point for the optics, 37 empty bands): 18 s on 4 vCPUs (Intel Xeon).", "Together these used 7.3 vCPU-minutes."]}}